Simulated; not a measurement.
{"formula": "Cu3NbSe2S2", "space_group": "Cmm2", "property": "point defect", "of": {"defect": "Se on S's site"}, "method": {"name": "r²SCAN supercell at one k-point, searched from several starting structures in PBEsol, corrected for its size, and set against HSE06's band edges", "program": "VASP 6.6.1, with our DFT code for the band edges and the permittivity, and pydefect 0.10.1 for the correction"}, "notes": ["Charges from +2 to −2 were calculated, in a supercell of 48 atoms whose images lie 9.8 Å apart. There, at one mean-value k-point, away from Γ, VASP relaxed 15 defect structures with PBEsol, and then, with r²SCAN, the best at each charge that the defect held. A relaxation stops, often at its first step in the second functional, once it is predicted to gain under 4 meV more in the first or 8 meV in the second, and that gain is counted. One that runs out of steps may have up to 50 meV left. The size correction (after Kumagai and Oba) uses a static permittivity of 6.8 to 6.9 by axis.", "An electron that might trap itself beside it wasn't sought. Only the nearest neighbours are listed, so longer bonds may be left out.", "The remaining notes are on the crystal's structure and ground state.", "r²SCAN puts Cu's and Ag's filled d levels too high, so such a compound's gap is typically 0.6 to 1.1 eV too narrow, and can close."], "values": {"host_band_gap_eV": 2.32, "stable_charges": [0], "transition_levels": [], "formation_energy_with_fermi_level_at_valence_band_top_eV": {"0": 0.03}, "formation_energy_with_fermi_level_in_mid_gap_eV": 0.03, "growth_for_these_energies": {"favours_the_defect": "most", "chemical_potentials_from_elements_at_0_K_eV": {"Se": 0.0, "S": -0.22}, "in_equilibrium_with": ["solid Cu₃NbSe₃S from OQMD"]}, "opposite_growth": {"chemical_potentials_from_elements_at_0_K_eV": {"Se": -0.27, "S": -0.48}, "in_equilibrium_with": ["solid Cu₃NbSeS₃ from OQMD"], "adds_to_formation_energy_eV": 0.01}}, "structure": {"cell": {"a": 7.763, "b": 8.004, "c": 5.568}, "sites": [["Cu", "2a", 0, 0, 0], ["Cu", "4c", 0.25, 0.25, 0.4815], ["Nb", "2a", 0, 0, 0.4952], ["Se", "4d", 0.2585, 0, 0.7445], ["S", "4e", 0, 0.2344, 0.2519]], "relaxed_in": "r²SCAN", "starting_structure": "a calculated one from the Materials Project"}, "ground_state": {"method": "r²SCAN", "program": "our DFT code", "energy_above_hull_meV_per_atom": 0, "magnetic_order": "none"}, "notes_on_the_results": {"notes": ["Aligned by the mean electrostatic potential, HSE06's valence-band top lies 0.52 eV below r²SCAN's, and its conduction-band bottom 0.17 eV above r²SCAN's, whose gap is 1.63 eV with the supercell's settings. Unless it is said below, a deep level stays put while those edges move, so its depth changes by that edge's shift.", "The defect is neutral at every Fermi level, with no level in the gap.", "At a charge of 0, it has 3 Cu at 2.45 Å and 1 Nb at 2.46 Å, where S had 1 Nb at 2.31 Å and 3 Cu at 2.33 Å."], "on_the_method": {"known_error": "This sort of defect wasn't checked systematically, but donors' levels deeper than 0.1 eV were 0.4 eV from measured ones on average, and anion vacancies' 0.6 eV; formation energies were 0.5 eV off for Schottky and Frenkel pairs, nearly all in halides, and a like calculation of neutral oxygen vacancies was 0.8 eV off."}}, "run_times": {"this_property": ["Our DFT code, r²SCAN single point (8 atoms, 48 k-points): 9 s on 4 vCPUs (AMD EPYC).", "Our DFT code, HSE06 single point with band energies (8 atoms, 54 k-points, bands at 7 k-points): 76 s on 16 vCPUs (AMD EPYC).", "Our DFT code, r²SCAN single point with band energies (8 atoms, 108 k-points, bands at 4 k-points): 10 s on 4 vCPUs (AMD EPYC).", "Our DFT code, r²SCAN DFPT Γ-point phonons, permittivity and Born charges with their ground state (8 atoms, 96 k-points, further k-points of its own for the field's response): 42 s on 16 vCPUs (AMD EPYC).", "pydefect, finite-size charge corrections, 12 runs: 2 to 4 s each on 4 vCPUs, summing to 30 s.", "Its runs, timed or not, include those on the perfect crystal, and any on an element, but not those behind its hull of competing phases."]}}